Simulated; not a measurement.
{"formula": "C6H3FeN2O5", "space_group": "C2/c", "property": "altermagnetism and spin splitting", "method": {"name": "r²SCAN+rVV10", "program": "dft", "known_error": "Its classing of a given order agreed with a second analysis for all 137 antiferromagnets in our tests, so it is as sure as the calculated order and structure."}, "notes": ["The remaining notes are on the crystal's structure and ground state.", "Without a U, the gap in r²SCAN+rVV10 of a compound with moments on an open d shell can be several times too narrow.", "r²SCAN+rVV10 can choose the wrong magnetic order, or give one to a crystal that really has none."], "structure": {"cell": {"a": 7.868, "b": 9.233, "c": 18.781, "beta": 91.4}, "sites": [["Fe", "4c", 0.25, 0.25, 0], ["Fe", "4e", 0, 0.0241, 0.25], ["C", "8f", 0.0163, 0.2464, 0.8769], ["C", "8f", 0.0266, 0.4786, 0.8966], ["C", "8f", 0.0543, 0.0935, 0.8964], ["C", "8f", 0.0622, 0.3743, 0.4282], ["C", "8f", 0.0933, 0.3112, 0.6726], ["C", "8f", 0.2085, 0.252, 0.7275], ["O", "8f", 0.0185, 0.0092, 0.3537], ["O", "8f", 0.0833, 0.2926, 0.0685], ["O", "8f", 0.1228, 0.0728, 0.9562], ["O", "8f", 0.1803, 0.1684, 0.2436], ["O", "8f", 0.1942, 0.1211, 0.7464], ["N", "8f", 0.0889, 0.3517, 0.9187], ["N", "8f", 0.0836, 0.4571, 0.6584], ["H", "8f", 0.1271, 0.3931, 0.48], ["H", "8f", 0.1563, 0.3198, 0.3948], ["H", "8f", 0.1515, 0.5358, 0.685]], "relaxed_in": "r²SCAN+rVV10", "starting_structure": "a measured one from the Crystallography Open Database"}, "values": {"is_altermagnet": false, "largest_spin_moment_within_a_sphere_μB": 3.9, "best_other_order_less_best_altermagnet_meV_per_magnetic_atom": -14}, "ground_state": {"method": "r²SCAN+rVV10", "program": "dft", "energy_above_hull_meV_per_atom": 195, "magnetic_order": "antiferromagnetic"}, "notes_on_the_results": {"notes": ["In the calculated order, spins are parallel out to 5.54 Å, and opposed in all of the Fe1–Fe2 pairs at 5.64 Å and in all of the Fe1–Fe1 pairs at 6.07 Å. An element's sites are numbered as they come in the structure. The real crystal's pattern can be another.", "It isn't an altermagnet, since a translation takes one spin's atoms to the other's, which makes the two spins' bands the same at every k-point. Of the orders that were searched, the best altermagnet lies 14 meV per Fe higher. That compares the best order of each sort on the structure and k-points of the search's rougher runs, and so leaves out what each gains by relaxing.", "The remaining notes are on the crystal's structure and ground state.", "Its volume ends 7% smaller and its cell's a ends 7% shorter than in the measured structure from which it began.", "An atom of Fe has a shortest bond of 1.90 Å, against 2.07 in the starting structure."]}}